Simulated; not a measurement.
{"formula": "Na3ScSb2Te6", "space_group": "C2/m", "property": "electric field gradients and quadrupole couplings", "method": {"name": "r²SCAN+rVV10", "program": "dft", "known_error": "In our tests on 74 crystals, 83 quadrupole couplings of various elements lay typically 10% from the measured ones, and within 25% four times in five, though small ones can be far off."}, "notes": ["The gradients are for atoms at rest. Vzz is the tensor's principal value of largest size. A coupling is the size of eQVzz/h, for the isotope's tabulated quadrupole moment Q (Stone, IAEA, INDC(NDS)-0833, 2021). A site's number counts its element's sites in the structure's order.", "Spin–orbit coupling is left out, which can move the gradients at and beside Sb and Te. In our tests it moved some heavy elements' by next to nothing, and Bi's in Bi₂Se₃ by over half.", "The remaining notes are on the crystal's structure and ground state.", "The gap in r²SCAN+rVV10 is typically 20 to 30% too narrow, by our tests."], "structure": {"cell": {"a": 7.519, "b": 13.026, "c": 7.829, "beta": 108.68}, "sites": [["Na", "2a", 0, 0, 0], ["Na", "4g", 0, 0.3248, 0], ["Sc", "2d", 0, 0.5, 0.5], ["Sb", "4h", 0, 0.1654, 0.5], ["Te", "4i", 0.2545, 0, 0.7308], ["Te", "8j", 0.2368, 0.3387, 0.7276]], "relaxed_in": "r²SCAN+rVV10", "starting_structure": "a calculated one from the Alexandria database"}, "values": {"sites": {"Na1": {"Vzz_1e21_V_per_m2": -0.134, "asymmetry": 0.38, "isotope": "23Na", "quadrupole_coupling_size_MHz": 0.338, "highest_NQR_line_MHz": 0.173}, "Na2": {"Vzz_1e21_V_per_m2": -0.13, "asymmetry": 0.17, "isotope": "23Na", "quadrupole_coupling_size_MHz": 0.326, "highest_NQR_line_MHz": 0.164}, "Sc": {"Vzz_1e21_V_per_m2": 0.28, "asymmetry": 0.62, "isotope": "45Sc", "quadrupole_coupling_size_MHz": 1.48, "highest_NQR_line_MHz": 0.304}, "Sb": {"Vzz_1e21_V_per_m2": 0.22, "asymmetry": 0.06, "Vzz_axis": "at 17° to its shortest bond (to Te)", "isotope": "121Sb", "quadrupole_coupling_size_MHz": 2.95, "highest_NQR_line_MHz": 0.885}, "Te1": {"Vzz_1e21_V_per_m2": -20.8, "asymmetry": 0.13}, "Te2": {"Vzz_1e21_V_per_m2": -19.9, "asymmetry": 0.06}}}, "ground_state": {"method": "r²SCAN+rVV10", "program": "dft", "energy_above_hull_meV_per_atom": 0, "magnetic_order": "none"}, "notes_on_the_results": {"notes": ["By Löwdin's projections, Sb's p orbital along the axis of Vzz holds 0.87 electrons, and the two across it 0.87 each on average. These counts move charge from anions to cations, so they compare only between sites with like neighbours, and to about 0.03 electron. In our tests an imbalance of under 0.2 electron followed the gradient poorly."]}, "run_times": {"this_property": ["r²SCAN+rVV10 single point with electric field gradients (12 atoms, 108 k-points): 19 s on 16 vCPUs (Intel Xeon).", "r²SCAN+rVV10 single point (12 atoms, 108 k-points): 21 s on 16 vCPUs (Intel Xeon).", "Together these used 11 vCPU-minutes."]}}